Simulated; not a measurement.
{"formula": "HfFe3B2", "space_group": "P6/mmm", "property": "magnetic moments under pressure", "method": {"name": "r²SCAN, from cells of slightly less and more volume with the shape and atoms relaxed, at 0 K", "program": "dft", "known_error": "In our tests of r²SCAN on three strongly magnetic metals, the net moment's fall with pressure was within 12% of the measured one in two of them, but three times too small in YFe₂, and in 29 crystals whose d ln m/d ln V was 1 or more, another meta-GGA found no magnetic order in half, and typically differed by a factor of two in the rest."}, "notes": ["The values leave out spin–orbit coupling.", "The remaining notes are on the crystal's structure and ground state.", "r²SCAN puts the magnetic metals Cr, Fe and Co too low in energy beside many of their compounds, so one that has been made can seem unstable, most of all where that element is among its competing phases.", "r²SCAN can give a metal moments that are too large, or that the real one lacks, and can choose the wrong order."], "caution": "The crystal's structure or ground state is in some doubt; see the notes after the results.", "values": {"log_moment_slope_with_log_volume": 1.38, "hydrostatic_bulk_modulus_GPa": 237}, "structure": {"cell": {"a": 4.747, "c": 3.239}, "sites": [["Hf", "1a", 0, 0, 0], ["Fe", "3g", 0.5, 0, 0.5], ["B", "2c", "1/3", "2/3", 0]], "relaxed_in": "r²SCAN", "starting_structure": "a calculated one, made by putting other elements into a structure from the Materials Project or the Crystallography Open Database and relaxing it with the learned potential PET-OMat"}, "ground_state": {"method": "r²SCAN", "program": "dft", "energy_above_hull_meV_per_atom": 218, "magnetic_order": "ferromagnetic", "kind_of_order_is_decided_in_this_method": false}, "notes_on_the_results": {"notes": ["With 2% less and more volume (steps of 0.02 in ln V), and the shape and atoms relaxed, in the same magnetic order, the pressure changes by +4.93 and −4.55 GPa, which is a bulk modulus of 237 GPa. Each 1% of volume changes a by 0.29% and c by 0.43%.", "The integral of the spin density's size, which is 1.02 μB per atom, changes by −2.79% when squeezed and by +2.71% when stretched, so d ln m/d ln V is 1.38. The net moment changes by −0.079 and +0.070 μB per formula unit.", "The remaining notes are on the crystal's structure and ground state.", "The magnetic order is undecided, since the lowest states are too close to rank with confidence."]}, "run_times": {"this_property": ["r²SCAN relaxation in a fixed cell, 7 runs (6 atoms, 1,815 k-points, spin-polarised, 1 step): 6 to 12 s each on 16 vCPUs (Intel Xeon), summing to 58 s."]}}